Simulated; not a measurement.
{"formula": "Hf2TiN2", "space_group": "Pnma", "property": "plasma frequency and Fermi velocity", "method": {"name": "r²SCAN", "program": "The DFT code and BoltzTraP2 26.3.1", "known_error": "In our tests on 28 metals, its plasma frequencies missed the measured ones by 13% in the median and were mostly too high, most of all in the magnets Fe and FeSn, at 1.7 and 2.6 times the measured."}, "notes": ["BoltzTraP2 interpolated the bands from 928 irreducible k-points. The sums over the Fermi surface are at 300 K, without spin–orbit coupling. The plasma frequency is Drude's, unscreened. All electrons are taken to have one mean free path λ, which isn't calculated. Correlations that make electrons heavier are left out."], "values": {"plasma_frequency_eV": 3.0, "rms_fermi_velocity_1e5_m_per_s": 3.66, "resistivity_times_mean_free_path_1e-16_ohm_m2": 22.9, "lowest_plasma_frequency_eV": 2.29, "highest_plasma_frequency_eV": 3.41, "resistivity_times_mean_free_path_along_best_axis_1e-16_ohm_m2": 17.9, "resistivity_times_mean_free_path_along_worst_axis_1e-16_ohm_m2": 29.4}, "structure": {"cell": {"a": 6.133, "b": 4.629, "c": 9.153}, "sites": [["Hf", "4c", 0.0685, 0.25, 0.2267], ["Hf", "4c", 0.1584, 0.25, 0.568], ["Ti", "4c", 0.1726, 0.25, 0.8938], ["N", "4c", 0.3602, 0.25, 0.0777], ["N", "4c", 0.4149, 0.25, 0.744]], "relaxed_in": "r²SCAN", "starting_structure": "a calculated one from the Alexandria database"}, "ground_state": {"method": "r²SCAN", "program": "dft", "energy_above_hull_meV_per_atom": 27, "magnetic_order": "none"}, "notes_on_the_results": {"notes": ["The plasma frequency is 3.41 eV along c, 3.17 along a and 2.29 along b, with a root mean square of 3.00. On their own k-mesh, these sums have 0.33 states per eV and atom at the Fermi level.", "The resistivity times λ is 17.9 × 10⁻¹⁶ Ω m² along c, 24.5 along a and 29.4 along b, with a harmonic mean of 22.9."]}, "run_times": {"this_property": ["r²SCAN single point with band energies, 7 runs (20 atoms, 180 k-points): from 20 s (bands at 64 k-points) to 74 s (bands at 928 k-points) on 16 vCPUs (AMD EPYC), summing to 5.7 min.", "BoltzTraP2, band interpolation and Boltzmann transport, 4 runs (20 atoms, 7 bands): from 3 s (64 irreducible k-points) to 7 s (928 irreducible k-points) on 4 vCPUs (AMD EPYC), summing to 17 s.", "Together these used 93 vCPU-minutes."]}}